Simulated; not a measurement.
{"formula": "TiNbSn2Sb2", "space_group": "P4mm", "property": "relaxed structure and formation energy", "method": {"name": "r²SCAN", "program": "dft", "known_error": "On compounds other than oxides and halides in our tests, it missed measured formation enthalpies by 0.06 eV per atom and volumes by 1.6% on average. Its competing phases and elements may have used any of our builds. Put on one zero, their energies agreed within 0.13 meV per atom in nine of ten, but about one magnetic run in fifty ended in another state."}, "notes": ["A learned potential took the relaxation's first steps, and DFT finished it. No distortion of lower symmetry was looked for, except any that an order of spins or orbitals brings, so the crystal may be unstable against one.", "The values with spin–orbit coupling rest on a further run, with no atom moved. All the others leave it out.", "The hull is built from a list of measured and predicted phases of these elements, in the same method. Most of those were relaxed by a learned potential and then loosely by DFT, which in a few left the potential's cell as it was.", "In our tests the cohesive energies of 22 transition metals missed by 0.4 eV per atom on average, and a compound carries its elements' errors in proportion.", "The states at the Fermi level are averaged over about 0.1 eV.", "A label such as Sb1 counts that element's sites, in the structure's order.", "Our list of phases has no other structure of this formula, so none was compared.", "r²SCAN puts grey tin, the reference for Sn, about 0.1 eV per atom too far below white tin, the metal (against the real difference in Mehl et al., arXiv:2010.07168). So a metal's formation energy can be about 0.1 eV too high for each Sn atom, as our fit to measured intermetallics also finds, with a wide scatter. That changes its energy above the hull only where elemental Sn is a competing phase."], "values": {"formation_energy_eV_per_atom": -0.211, "energy_above_hull_meV_per_atom": 96, "cohesive_energy_eV_per_atom": 4.0, "band_gap_eV": 0.0, "states_at_fermi_level_per_eV_per_atom": 0.34, "unenhanced_sommerfeld_coefficient_mJ_per_K2_per_mol_of_atoms": 0.8, "density_g_per_cm3": 7.86, "volume_Å3_per_atom": 21.9, "magnetic_order": "none", "formation_energy_with_spin_orbit_eV_per_atom": -0.211, "band_gap_with_spin_orbit_eV": 0.0, "states_at_fermi_level_with_spin_orbit_per_eV_per_atom": 0.34, "dimensions_of_bonding": 3, "is_polar": true, "nearest_neighbours_Å": {"Sn–Sn": 2.79, "Ti–Sb": 2.9, "Nb–Sb": 2.97}, "neighbours": {"Ti": "5 Sb (1 at 2.90 and 4 at 2.97 Å) and 4 Sn at 2.97 Å", "Nb": "5 Sb (1 at 2.97 and 4 at 3.00 Å) and 4 Sn at 2.97 Å", "Sn": "4 Sn at 2.79 Å, 2 Ti at 2.97 Å and 2 Nb at 2.97 Å", "Sb1": "1 Ti at 2.90 Å, 4 Nb at 3.00 Å and 4 Sb at 3.37 Å", "Sb2": "1 Nb at 2.97 Å, 4 Ti at 2.97 Å and 4 Sb at 3.37 Å"}, "shortest_distances_of_other_pairs_Å": {"Sn–Sb": 3.79, "Ti–Ti": 3.95, "Nb–Nb": 3.95}, "lowest_mixture_of_other_formulas": [{"formula": "TiSb", "space_group": "P6_3/mmc", "share_of_atoms": 0.333, "formation_energy_eV_per_atom": -0.567, "structure_is_from": "the Materials Project"}, {"formula": "Sn", "share_of_atoms": 0.333}, {"formula": "Nb5Sb4", "space_group": "I4/m", "share_of_atoms": 0.25, "formation_energy_eV_per_atom": -0.367, "structure_is_from": "the Materials Project"}, {"formula": "NbSb2", "space_group": "C2/m", "share_of_atoms": 0.083, "formation_energy_eV_per_atom": -0.319, "structure_is_from": "the Materials Project"}], "energy_above_that_mixture_meV_per_atom": 96}, "structure": {"cell": {"a": 3.949, "c": 8.426}, "sites": [["Ti", "1a", 0, 0, 0], ["Nb", "1b", 0.5, 0.5, 0.4733], ["Sn", "2c", 0.5, 0, 0.7369], ["Sb", "1a", 0, 0, 0.3443], ["Sb", "1b", 0.5, 0.5, 0.1213]], "relaxed_in": "r²SCAN", "before_relaxation": {"source": "a calculated one from the Open Quantum Materials Database", "space_group": "P4mm", "cell": {"a": 3.967, "c": 8.425}, "sites": [["Ti", "1a", 0, 0, 0], ["Nb", "1b", 0.5, 0.5, 0.4737], ["Sn", "2c", 0.5, 0, 0.7386], ["Sb", "1a", 0, 0, 0.3444], ["Sb", "1b", 0.5, 0.5, 0.1203]]}}, "notes_on_the_results": {"notes": ["The formation energy is relative to ω-Ti (lower in r²SCAN than its usual form), bcc Nb, grey Sn and rhombohedral Sb.", "No lower state came from starting with parallel or opposed spins."]}, "run_times": {"relaxation_and_ground_state": ["The learned potential PET-MAD, first guess at the structure, which DFT may not use (6 atoms): 9 s on 4 vCPUs (Intel Xeon).", "r²SCAN single point, 12 runs: from 9 s (6 atoms, 294 k-points, light settings) to 83 s (12 atoms, 150 k-points, spin-polarised, light settings) on 4 vCPUs (Intel Xeon), summing to 5.6 min.", "r²SCAN relaxation (6 atoms, 294 k-points, 5 steps): 18 s on 4 vCPUs (Intel Xeon).", "r²SCAN single point with band energies (6 atoms, 384 k-points, bands at 164 k-points): 18 s on 4 vCPUs (Intel Xeon).", "r²SCAN single point with density of states (6 atoms, 144 k-points, 1,152-point k-mesh for the density of states): 18 s on 4 vCPUs (Intel Xeon).", "r²SCAN+SOC single point with density of states (6 atoms, 144 k-points, 1,152-point k-mesh for the density of states): 19 s on 16 vCPUs (Intel Xeon).", "Together these used 32 vCPU-minutes."]}}